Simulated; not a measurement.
{"formula": "Cs2CeCd3F12", "space_group": "R-3m", "property": "band gap", "method": {"name": "HSE06, without phonons or spin–orbit coupling, but for the values that name the coupling", "program": "dft", "known_error": "In our three tests on gaps that end in an empty f level, HSE06 without spin–orbit coupling lay 0 to 1.1 eV above the measured optical gap."}, "values": {"band_gap_eV": 2.96, "gap_type": "direct", "valence_top_at": "Γ", "conduction_bottom_at": "Γ", "least_direct_gap_eV": 2.96, "band_gap_with_spin_orbit_eV": 2.89}, "structure": {"cell": {"a": 7.966, "c": 20.972}, "sites": [["Cs", "6c", 0, 0, 0.4088], ["Ce", "3a", 0, 0, 0], ["Cd", "9d", 0.5, 0, 0.5], ["F", "18h", 0.1291, 0.8709, 0.9416], ["F", "18h", 0.1386, 0.8614, 0.1874]], "relaxed_in": "r²SCAN", "starting_structure": "a calculated one from the Alexandria database"}, "ground_state": {"method": "r²SCAN", "program": "dft", "energy_above_hull_meV_per_atom": 93, "band_gap_eV": 1.17, "magnetic_order": "none"}, "notes_on_the_results": {"notes": ["The gap with spin–orbit coupling is HSE06's, less the 0.07 eV that the coupling takes from the gap in r²SCAN on this structure."]}, "run_times": {"this_property": ["HSE06 single point with band energies (18 atoms, 50 k-points, bands at 2 k-points): 2.9 min on 16 vCPUs (Intel Xeon).", "r²SCAN+SOC single point with band energies (18 atoms, 3×3×3 k-mesh, with a search for the band edges over many further k-points): 15 s on 16 vCPUs (Intel Xeon).", "Together these used 50 vCPU-minutes.", "Of these, the runs added for a study of the band edges with spin–orbit coupling (methods run: r²SCAN+SOC) used 4.0 vCPU-minutes.", "A calculation may also rest on runs that weren't added for it."]}}